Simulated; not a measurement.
{"formula": "Ba3Gd4O9", "space_group": "R32", "property": "orbital make-up of the electronic states", "method": {"name": "r²SCAN, with Löwdin's projections of the states", "program": "our DFT code", "known_error": "In our tests on 61 crystals, our DFT code and VASP agreed within 0.05 eV on a centre and 1 point on a share nine times in ten, but another choice of orbitals often changes a share by 10 to 60% of itself, and typically moves a centre by 0.1 eV, or by 0.3 for an early metal's d and 0.7 for a metal's p."}, "notes": ["Our DFT code projects the states on free atoms' orbitals, made orthogonal by Löwdin's method, and our own script averages over energy, so counts and shares are approximate.", "A shell's centre is the mean energy of the middle 80% of its filled states, over all its element's atoms, and its marks are the means around their 10% and 90% points. Its count includes its share of the bonds, so a formally empty shell has one too.", "What a shell has below the lowest energy that is counted, as in the 2s bands of N, O and F, is left out, so its count can be short.", "r²SCAN puts Gd's filled 4f states about 3 eV too high, and its empty ones too low.", "Energies are from the valence-band top, and states are counted down to −12 eV, or −17 for Ba 5p. A shell may have gaps between its marks, so its centre is a mean and needn't be a level. Weight in a distant band can pull a mark far out, and the centre too.", "The shares of the highest filled and the lowest empty state are means over any states that are degenerate with them. Those within 0.3 eV can differ, since a flatter band nearby can outweigh that state.", "The rest of the states lies in shells that aren't named, such as most elements' outer s, or in no orbital, as between the atoms. At the lowest empty state it is so large that the named shells are a poor description. Most metals' empty p shells aren't projected on, so their neighbours' counts and shares take in part of that weight.", "The empty d shell of Ba is projected on for the shares, and not for the counts.", "The d shells of Ba and Gd are wide enough to take in part of the neighbours' states, so their weight in the filled states can be too high.", "These states are calculated without spin–orbit coupling, which would split Ba 5p and Gd 4f.", "The remaining notes are on the crystal's structure and ground state.", "The gap in r²SCAN is typically 20 to 30% too narrow, by our tests.", "r²SCAN can choose the wrong magnetic order, or give one to a crystal that really has none."], "caution": "The crystal's structure or ground state is in some doubt; see the notes after the results.", "structure": {"cell": {"a": 6.166, "c": 25.814}, "sites": [["Ba", "3a", 0, 0, 0], ["Ba", "6c", 0, 0, 0.4163], ["Gd", "6c", 0, 0, 0.1557], ["Gd", "6c", 0, 0, 0.2818], ["O", "9d", 0.4266, 0, 0], ["O", "18f", 0.0134, 0.5805, 0.4438]], "relaxed_in": "r²SCAN", "starting_structure": "a calculated one, made by putting other elements into a structure from the Materials Project or the Crystallography Open Database and relaxing it with the learned potential PET-OMat"}, "values": {"filled_shells": {"Ba 5p": {"electrons_per_atom": 5.9, "centre_eV": -11.07, "lower_mark_eV": -11.4, "upper_mark_eV": -10.6}, "Gd 5d": {"electrons_per_atom": 1.3, "centre_eV": -1.93, "lower_mark_eV": -3.5, "upper_mark_eV": -0.9}, "Gd 4f": {"electrons_per_atom": 7.1, "centre_eV": -1.89, "lower_mark_eV": -2.4, "upper_mark_eV": -1.0}, "O 2p": {"electrons_per_atom": 5.0, "centre_eV": -1.34, "lower_mark_eV": -2.5, "upper_mark_eV": -0.3}}, "shares_within_0.3_eV_of_the_valence_band_top_percent": {"O 2p": 77, "Gd 4f": 16, "Gd 5d": 2, "Ba 5d": 1, "the rest": 4}, "shares_within_0.3_eV_of_the_conduction_band_bottom_percent": {"Ba 5d": 37, "Gd 5d": 18, "O 2p": 8, "Gd 4f": 7, "the rest": 29}, "shares_of_the_highest_filled_state_percent": {"O 2p": 82, "Gd 4f": 13, "Gd 5d": 1, "the rest": 3}, "shares_of_the_lowest_empty_state_percent": {"Ba 5d": 14, "Gd 4f": 9, "Gd 5d": 8, "O 2p": 5, "the rest": 64}}, "ground_state": {"method": "r²SCAN", "program": "our DFT code", "energy_above_hull_meV_per_atom": 33, "magnetic_order": "antiferromagnetic", "kind_of_order_is_decided_in_this_method": false}, "notes_on_the_results": {"notes": ["The highest energy at which Ba 5p holds most of the states is −10.81 eV, and the next band begins 7.95 eV above that.", "The remaining notes are on the crystal's structure and ground state.", "The magnetic order is undecided, since the lowest states are too close to rank with confidence.", "The gap depends on the order: in r²SCAN and on the same k-points, another state, with a net moment of 14.0 μB per formula unit, has a gap that is 0.19 eV narrower."]}, "run_times": {"this_property": ["Our DFT code, r²SCAN single point with density of states, 2 runs (16 atoms, 5×5×5 k-mesh, 11×11×11 k-mesh for the density of states, spin-polarised): 2.3 to 2.9 min each on 16 vCPUs (AMD EPYC).", "Of these, the runs added for the analysis of the shells (methods run: r²SCAN) used 47 vCPU-minutes.", "Of these, the runs added for the analysis of the band edges (methods run: r²SCAN) used 37 vCPU-minutes.", "A calculation may also rest on runs that weren't added for it."]}}